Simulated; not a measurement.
{"formula": "C14H8S4", "space_group": "P-1", "property": "spin–orbit splittings at the band edges", "method": {"name": "r²SCAN with spin–orbit coupling", "program": "dft", "known_error": "In our tests on 11 semiconductors with no atom heavier than tellurium, r²SCAN's split-off energies were typically 5% under the measured ones (in Carrier and Wei, arXiv:cond-mat/0403409), while its gaps are usually too narrow, and its spin splittings have had only one test against measurement (Sakano et al., arXiv:1205.3005)."}, "notes": ["The bands, and so the gap, were made self-consistent with spin–orbit coupling, with no atom moved.", "The crystal has an inversion, which with time reversal keeps every level twofold, so no band's spins are split.", "Coordinates of k are in the reciprocal axes of the conventional cell.", "The remaining notes are on the crystal's structure and ground state.", "In a crystal of molecules, the gap in r²SCAN+rVV10 was typically 35 to 45% narrower than by G₀W₀ in our tests."], "structure": {"cell": {"a": 8.56, "b": 9.405, "c": 9.489, "alpha": 73.57, "beta": 62.96, "gamma": 65.23}, "sites": [["C", "2i", 0.007, 0.4512, 0.4555], ["C", "2i", 0.0089, 0.1892, 0.07], ["C", "2i", 0.0385, 0.7576, 0.6375], ["C", "2i", 0.0447, 0.3301, 0.2225], ["C", "2i", 0.0702, 0.3025, 0.0758], ["C", "2i", 0.0735, 0.898, 0.791], ["C", "2i", 0.0961, 0.8726, 0.6442], ["C", "2i", 0.4164, 0.427, 0.7023], ["C", "2i", 0.4242, 0.8456, 0.1247], ["C", "2i", 0.4492, 0.279, 0.671], ["C", "2i", 0.4585, 0.6973, 0.0933], ["C", "2i", 0.4622, 0.438, 0.821], ["C", "2i", 0.4722, 0.8573, 0.2416], ["C", "2i", 0.4902, 0.0448, 0.5498], ["H", "2i", 0.0249, 0.1712, 0.9556], ["H", "2i", 0.1225, 0.9855, 0.7946], ["H", "2i", 0.135, 0.3697, 0.9674], ["H", "2i", 0.1603, 0.9405, 0.5359], ["H", "2i", 0.3566, 0.5326, 0.6345], ["H", "2i", 0.3582, 0.9513, 0.0607], ["H", "2i", 0.4203, 0.689, 0.0024], ["H", "2i", 0.4381, 0.5537, 0.8431], ["S", "2i", 0.0682, 0.7117, 0.4591], ["S", "2i", 0.1087, 0.4734, 0.2462], ["S", "2i", 0.3942, 0.251, 0.5269], ["S", "2i", 0.443, 0.0373, 0.2868]], "relaxed_in": "r²SCAN+rVV10", "starting_structure": "a measured one from the Crystallography Open Database"}, "values": {"r²SCAN_gap_without_the_coupling_eV": 2.03, "r²SCAN_gap_with_the_coupling_eV": 2.03, "valence_top_at": "zone-boundary point k = (0.5, 0.5, 0.5)", "conduction_bottom_at": "zone-boundary point k = (0, 0, 0.5)", "valence_spin_splitting_meV": 0, "valence_spin_splitting_coefficient_α_eV_Å": 0, "conduction_spin_splitting_meV": 0, "conduction_spin_splitting_coefficient_α_eV_Å": 0}, "ground_state": {"method": "r²SCAN+rVV10", "program": "dft", "energy_above_hull_meV_per_atom": 199, "magnetic_order": "none"}, "notes_on_the_results": {"notes": ["Without the coupling, neither edge is a threefold level that lies clear of the other bands, so no split-off energy is given."]}, "run_times": {"this_property": ["r²SCAN single point, 2 runs (52 atoms): 8 s (3×3×3 k-mesh) and 23 s (80 k-points) on 16 vCPUs (Intel Xeon).", "r²SCAN single point with band energies, 2 runs (52 atoms, 3×3×3 k-mesh): 24 s (bands at 45 k-points) and 28 s (bands at 107 k-points) on 16 vCPUs (Intel Xeon).", "r²SCAN+SOC single point with band energies (52 atoms, 3×3×3 k-mesh, with a search for the band edges over many further k-points): 61 s on 16 vCPUs (Intel Xeon).", "Together these used 38 vCPU-minutes."]}}